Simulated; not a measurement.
{"formula": "TaAu3", "space_group": "P4/mmm", "property": "optical response and colour of a metal", "method": {"name": "r²SCAN", "program": "dft", "known_error": "In our tests on 21 metals, its reflectance near 633 nm missed the measured one by 4 percentage points in the median, but by 19 to 28 in copper, TiN and AuAl₂, and in an earlier test by 38 in VN."}, "notes": ["The spectrum is that of independent particles, without local fields or spin–orbit coupling. The free electrons' damping isn't calculated, but taken as 0.1 eV. The transitions between bands are smeared by 0.1 eV, and their lifetimes, which would smooth peaks and dips, are left out.", "A reflectance is a flat surface's at normal incidence, and the colour is that of its mirror reflection in daylight. They and ε are means over polarisations. The film is free-standing and has that mean ε, and the sunlight is AM1.5G. The sphere is far smaller than the wavelength, and a value for a range is a mean over photon energy. The dip is the lowest clear local minimum from 390 to 750 nm, and its place is only rough.", "r²SCAN puts the filled d bands of Au too high, so any transitions from them begin too low, in a true metal by some tenths of an eV.", "The lowest plasmon is taken as the first energy at which ε₁ rises through zero with an ε₂ under 2, or under 5 if that zero is sharp. The strongest peak of energy loss can lie far higher. Over 8 eV ε₁ often grazes zero, so the plasmon can be many eV wide, and another zero could have counted. Its energy hasn't been tested against measurement."], "structure": {"cell": {"a": 2.93, "c": 8.128}, "sites": [["Ta", "1a", 0, 0, 0], ["Au", "1b", 0, 0, 0.5], ["Au", "2h", 0.5, 0.5, 0.2423]], "relaxed_in": "r²SCAN", "starting_structure": "a calculated one from the Alexandria database"}, "values": {"unscreened_plasma_energy_of_free_electrons_eV": 6.53, "least_unscreened_plasma_energy_over_polarisations_eV": 5.15, "polarisation_of_plasmon_and_onset": "across c", "lowest_plasmon_eV": 11.76, "interband_onset_eV": null, "reflectance_percent": {"450 nm": 41, "550 nm": 57, "633 nm": 63, "650 nm": 64}, "permittivity_at_633_nm": {"ε1": -9.2, "ε2": 16}, "dip_in_reflectance": {"wavelength_nm": 440, "reflectance_percent": 41}, "interband_ε2": {"0.5 eV": 61, "0.75 eV": 45, "1 eV": 32, "1.25 eV": 28, "1.5 eV": 20, "2 eV": 15, "3 eV": 13, "5 eV": 8.1}, "plasmonic_quality_−ε1/ε2_at_633_nm": 0.57, "colour_CIELAB": {"L*": 80, "a*": 0, "b*": 14, "C*": 14}, "sunlight_absorbed_by_an_opaque_piece_percent": 34, "daylight_through_a_10_nm_film_percent": 31, "width_of_hyperbolic_range_eV": 0.0, "absorption_of_a_small_sphere_in_water_um2_per_um3": {"400 to 700 nm": 19, "700 to 1350 nm": 4.4}, "mean_interband_ε2_from_800_to_2500_nm": 36}, "ground_state": {"method": "r²SCAN", "program": "dft", "energy_above_hull_meV_per_atom": 2, "magnetic_order": "none"}, "notes_on_the_results": {"notes": ["The free electrons' plasma energy is 6.53 eV (7.1 across c and 5.2 along c). The plasmon is given for light polarised across c, where the crystal conducts best. That polarisation's ε₁ first rises through zero at 2.72 eV, but with an ε₂ of 11 that is too damped to count as a plasmon. The lowest zero that is sharp, or has little loss, is the plasmon at 11.76 eV.", "Up to 8 eV, the mean ε₂ of the transitions between bands has local peaks of 63 at 0.6 eV and 14 at 3.8 eV. For light polarised across c, the ε₂ of the transitions between bands is already over 1 at 0.3 eV, the lowest energy that is looked at, so no onset is given. A clear window, in which it stays under 1 just above the plasmon, is looked for only where the plasmon lies under 5 eV.", "At 633 nm, depending on the polarisation, it reflects 67% across c and 57% along c, a contrast of 9 points by the unrounded values.", "Between 0.5 and 5 eV, a small sphere of it in water absorbs with its most prominent peak at 2.62 eV, where its cross-section for each volume is 27 μm² per μm³ and ε is −0.82 + 8.4i for the polarisation that absorbs most. By 5 eV that cross-section has risen further, to 64. The sphere's plasmon needs ε₁ near −3.5 and a small ε₂.", "From 6.57 eV to 7.43 eV, ε₁ is negative for one polarisation and positive for another, and that is the widest of several such stretches. But to count as hyperbolic it has to be larger in size than ε₂ in both, and no such range is 0.05 eV wide. Within that stretch it comes nearest at 6.84 eV, where ε is −0.61 + 5.3i across c and 0.60 + 5.1i along c."]}, "run_times": {"this_property": ["r²SCAN single point with independent-particle optics (4 atoms, 864 k-points, 432-point k-mesh for the optics, 64 bands, k·p interpolation between the k-points): 38 s on 4 vCPUs (AMD EPYC)."]}}